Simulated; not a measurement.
{"formula": "Cs3Au2Br11", "space_group": "P2_1/c", "property": "band gap", "method": {"name": "HSE06, without phonons or spin–orbit coupling, but for the values that name the coupling", "program": "dft", "known_error": "In our one test on a compound with trivalent Cu, Ag or Au, the mixed-valent AgO, HSE06's gap was a few tenths of an eV narrower than the measured one, though it often overstates other metals' gaps between d levels."}, "notes": ["The change that spin–orbit coupling makes to the gap is from HSE06 made self-consistent with it.", "Coordinates of k are in the reciprocal axes of the conventional cell."], "values": {"band_gap_eV": 2.19, "gap_type": "indirect", "valence_top_at": "Γ", "conduction_bottom_at": "zone-boundary point k = (0.5, 0, 0)", "least_direct_gap_eV": 2.23, "least_direct_gap_at": "zone-boundary point k = (0.5, 0, 0)", "band_gap_with_spin_orbit_eV": 2.1, "least_direct_gap_with_spin_orbit_eV": 2.18}, "structure": {"cell": {"a": 7.619, "b": 15.899, "c": 18.333, "beta": 93.95}, "sites": [["Cs", "4e", 0.2381, 0.0186, 0.4024], ["Cs", "4e", 0.2557, 0.1335, 0.9257], ["Cs", "4e", 0.2544, 0.7292, 0.3267], ["Au", "4e", 0.2443, 0.5027, 0.6706], ["Au", "4e", 0.2619, 0.688, 0.0682], ["Br", "4e", 0.0131, 0.5637, 0.7405], ["Br", "4e", 0.018, 0.0665, 0.0899], ["Br", "4e", 0.0241, 0.7025, 0.1505], ["Br", "4e", 0.069, 0.1712, 0.5677], ["Br", "4e", 0.2381, 0.2364, 0.6812], ["Br", "4e", 0.2559, 0.6601, 0.5436], ["Br", "4e", 0.262, 0.5365, 0.0926], ["Br", "4e", 0.4016, 0.1941, 0.2924], ["Br", "4e", 0.471, 0.5744, 0.7492], ["Br", "4e", 0.4741, 0.0571, 0.0982], ["Br", "4e", 0.5002, 0.6715, 0.9858]], "relaxed_in": "r²SCAN+rVV10", "starting_structure": "a measured one from the Crystallography Open Database"}, "ground_state": {"method": "r²SCAN+rVV10", "program": "dft", "energy_above_hull_meV_per_atom": 0, "band_gap_eV": 1.44, "band_gap_with_spin_orbit_eV": 1.35, "magnetic_order": "none"}, "notes_on_the_results": {"notes": ["In hindsight, the test on AgO probably shows no error of HSE06's."]}, "run_times": {"this_property": ["HSE06 single point with band energies, 2 runs (64 atoms, 4 k-points, bands at 1 k-point): 92 s each on 32 vCPUs (Intel Xeon).", "HSE06+SOC single point with band energies (64 atoms, 4 k-points, bands at 1 k-point): 15 min on 32 vCPUs (Intel Xeon).", "Together these used 9.6 vCPU-hours."]}}